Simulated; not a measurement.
{"material": "amorphous B₀.₅Ga₀.₅O₁.₂₉N₀.₁₄ on InGaP₂", "family": "amorphous insulators on silicon, germanium and other cubic channels", "design": {"channel": "InGaP2", "host": "Ga", "guest": "B", "share": 0.5, "nitrogen": 0.1}, "what": "one periodic stack of amorphous B₀.₅Ga₀.₅O₁.₂₉N₀.₁₄ and InGaP₂(001), with two interfaces", "formula": "Ga58In24B34N10O99P40", "method": "A stack is periodic, with two abrupt interfaces on InGaP₂(001), and has no native oxide, interlayer, hydrogen or fixed charge. Both of the channel's faces end in Ga and In. The insulator has just enough extra anions to take the electrons of the faces' cut bonds. The channel is an unstrained, ordered cell of eight atoms, and not a random alloy. The insulator was melted and quenched between the faces by the learned potential PET-MAD, with every mass set to 25 u, under restraints that keep the channel whole, its back bonds free of anions, the anions apart and the film unpolarised. Then r²SCAN relaxed it for up to about eight steps at one k-point, with the channel's inner planes held, and lined up the two sides by the potentials at their atoms. The insulator's edges are medians over 6 cells of the glass alone, which PET-MAD quenched and r²SCAN relaxed. They are from PBE0 with 1/ε∞ of exact exchange, in one snapshot of PET-MAD's zero-point and 300 K vibrations. The channel's edges are HSE06's at r²SCAN's lattice, with the valence edge raised as spin–orbit coupling raises r²SCAN's. The code is our DFT code, but for the channel's lattice and spin–orbit shift and the glass's ε∞, which are VASP's.", "check_against_measurements": {"summary": "This method failed its check, against internal photoemission from one group on 12 channels and photoemission from seven groups on silicon. Between channels, a change in the insulator's conduction edge over the channel's valence edge was 0.68 eV off (root mean square), where 0.5 was allowed and predicting no change gives 0.70. A change of insulator was 0.69 eV off for electrons, against 0.64, and 0.87 for holes, against 0.92. Without silica, both were about twice as far off as predicting no change. Against internal photoemission, the conduction edges of insulators other than silica lay 0.5 eV too low on silicon, on average, and 0.5 eV too high on germanium. Barriers for holes were 0.7 eV too high on average, and Al₂O₃'s and HfO₂'s on silicon 0.9 to 2.3 eV too high. Nine of the alloy channels weren't compared, SiGe among them. The channel's gap, which the barrier for electrons subtracts, is unchecked, as are the density, the permittivity and the bonds.", "properties": {}}, "caveats": ["The potential feels no long-range field, and it sets where the ions near the interface end up, and so the interface's dipole. Melting eight pairs again in r²SCAN moved their mean barriers by up to 0.7 eV, and the standard errors leave that out.", "A stack has a gap if r²SCAN gives it over 0.3 eV at its one k-point. The others are averaged in, and the mean is unsound if they are the majority.", "By our own rule, a cell is partly crystallised if its cations' strongest Bragg peak is over half a perfect crystal's. Glassy ones have 0.15 to 0.4 of it, and some lie between.", "The hybrid's gaps of these glasses can miss those of real films by about 2 eV either way. Silica's is 9.9 eV against a measured 8.9 (Afanas'ev and Stesmans, 2000)."], "this_stack": {"electron_barrier_ev": 1.589, "hole_barrier_ev": 2.985, "r2scan_gap_at_one_k_point_ev": 1.793}, "mean_of_all_stacks": {"electron_barrier_ev": 1.923, "hole_barrier_ev": 2.654, "percent_with_a_gap": 90.0}, "partly_crystallised": false, "strongest_bragg_peak_of_the_cations": 0.153, "mean_atom_of_the_channel_faces": {"bonds_to_insulator_anions": 2.25, "bonds_to_insulator_cations": 0.188, "bonds_along_the_face": 0.0, "share_with_under_four_bonds": 0.0}, "largest_force_left_ev_angstrom": 0.317, "quench_ps": 14.1, "structure_from_learned_potential": {"lattice_angstrom": [[11.355, 0.0, 0.0], [0.0, 11.355, 0.0], [0.0, 0.0, 33.947]], "sites_fractional": [["Ga", 0.9829, 0.9892, 0.4125], ["In", 0.2548, 0.2589, 0.4198], ["Ga", 0.0357, 0.5358, 0.4171], ["In", 0.2677, 0.7675, 0.4136], ["Ga", 0.5042, 0.9956, 0.4038], ["In", 0.7016, 0.2516, 0.4246], ["Ga", 0.5292, 0.5069, 0.4269], ["In", 0.728, 0.7665, 0.4275], ["P", 0.1223, 0.384, 0.3771], ["P", 0.3876, 0.1375, 0.3739], ["P", 0.1163, 0.8805, 0.3739], ["P", 0.398, 0.6223, 0.3789], ["P", 0.6154, 0.3841, 0.3732], ["P", 0.8755, 0.1419, 0.3826], ["P", 0.6268, 0.8684, 0.37], ["P", 0.8805, 0.6365, 0.3826], ["Ga", 0.0018, 0.2564, 0.337], ["In", 0.2534, 0.0068, 0.3338], ["Ga", 0.9975, 0.7501, 0.336], ["In", 0.2582, 0.5056, 0.3352], ["Ga", 0.503, 0.256, 0.3327], ["In", 0.759, 0.0095, 0.3344], ["Ga", 0.5014, 0.7458, 0.3337], ["In", 0.7604, 0.5088, 0.3358], ["P", 0.1144, 0.125, 0.2927], ["P", 0.3856, 0.375, 0.2927], ["P", 0.1144, 0.625, 0.2927], ["P", 0.3856, 0.875, 0.2927], ["P", 0.6144, 0.125, 0.2927], ["P", 0.8856, 0.375, 0.2927], ["P", 0.6144, 0.625, 0.2927], ["P", 0.8856, 0.875, 0.2927], ["Ga", 0.0, 0.0, 0.2509], ["In", 0.25, 0.25, 0.2509], ["Ga", 0.0, 0.5, 0.2509], ["In", 0.25, 0.75, 0.2509], ["Ga", 0.5, 0.0, 0.2509], ["In", 0.75, 0.25, 0.2509], ["Ga", 0.5, 0.5, 0.2509], ["In", 0.75, 0.75, 0.2509], ["P", 0.1144, 0.375, 0.2091], ["P", 0.3856, 0.125, 0.2091], ["P", 0.1144, 0.875, 0.2091], ["P", 0.3856, 0.625, 0.2091], ["P", 0.6144, 0.375, 0.2091], ["P", 0.8856, 0.125, 0.2091], ["P", 0.6144, 0.875, 0.2091], ["P", 0.8856, 0.625, 0.2091], ["Ga", 0.0, 0.25, 0.1672], ["In", 0.25, 0.0, 0.1672], ["Ga", 0.0, 0.75, 0.1672], ["In", 0.25, 0.5, 0.1672], ["Ga", 0.5, 0.25, 0.1672], ["In", 0.75, 0.0, 0.1672], ["Ga", 0.5, 0.75, 0.1672], ["In", 0.75, 0.5, 0.1672], ["P", 0.1144, 0.125, 0.1254], ["P", 0.3856, 0.375, 0.1254], ["P", 0.1144, 0.625, 0.1254], ["P", 0.3856, 0.875, 0.1254], ["P", 0.6144, 0.125, 0.1254], ["P", 0.8856, 0.375, 0.1254], ["P", 0.6144, 0.625, 0.1254], ["P", 0.8856, 0.875, 0.1254], ["Ga", 0.0022, 0.9949, 0.0864], ["In", 0.2588, 0.246, 0.084], ["Ga", 0.0001, 0.5042, 0.0857], ["In", 0.2563, 0.7487, 0.0825], ["Ga", 0.4961, 0.0017, 0.0814], ["In", 0.7393, 0.2566, 0.0849], ["Ga", 0.5009, 0.5031, 0.0822], ["In", 0.7567, 0.7441, 0.082], ["P", 0.12, 0.3799, 0.0484], ["P", 0.3886, 0.1345, 0.036], ["P", 0.1243, 0.8866, 0.0438], ["P", 0.3893, 0.6232, 0.0393], ["P", 0.6168, 0.3825, 0.0381], ["P", 0.8712, 0.1121, 0.0503], ["P", 0.6144, 0.8701, 0.0425], ["P", 0.9059, 0.632, 0.0391], ["Ga", 0.9959, 0.24, 0.0204], ["In", 0.2173, 0.0409, 0.9991], ["Ga", 0.0484, 0.7542, 0.9961], ["In", 0.2297, 0.5132, 0.0004], ["Ga", 0.4992, 0.2708, 0.9912], ["In", 0.7316, 0.0088, 0.0025], ["Ga", 0.4977, 0.7603, 0.9979], ["In", 0.8008, 0.4666, 0.0059], ["O", 0.5812, 0.2964, 0.6499], ["O", 0.3682, 0.0312, 0.7361], ["O", 0.0212, 0.4576, 0.4636], ["O", 0.5397, 0.8374, 0.8851], ["Ga", 0.6487, 0.9955, 0.7727], ["O", 0.8626, 0.11, 0.5489], ["O", 0.73, 0.1251, 0.7578], ["O", 0.0106, 0.644, 0.6662], ["Ga", 0.9772, 0.8424, 0.5535], ["B", 0.4703, 0.3133, 0.4717], ["B", 0.5887, 0.643, 0.5016], ["O", 0.4783, 0.6346, 0.8841], ["Ga", 0.7044, 0.6815, 0.9367], ["O", 0.4966, 0.9018, 0.7785], ["B", 0.1334, 0.0592, 0.4705], ["O", 0.8627, 0.3914, 0.6649], ["N", 0.1767, 0.9222, 0.7921], ["Ga", 0.1484, 0.712, 0.4883], ["O", 0.6264, 0.888, 0.4685], ["B", 0.7668, 0.294, 0.5662], ["B", 0.5072, 0.3902, 0.8469], ["O", 0.7186, 0.8412, 0.6715], ["B", 0.6494, 0.0057, 0.4698], ["Ga", 0.3289, 0.6621, 0.6333], ["O", 0.7203, 0.0447, 0.6411], ["B", 0.2394, 0.0581, 0.8611], ["B", 0.3022, 0.6903, 0.7927], ["O", 0.464, 0.2213, 0.4975], ["O", 0.9976, 0.8788, 0.9616], ["Ga", 0.8325, 0.9179, 0.6367], ["O", 0.2132, 0.0572, 0.6781], ["B", 0.1723, 0.9165, 0.9062], ["Ga", 0.5868, 0.1673, 0.5259], ["O", 0.2901, 0.2426, 0.9237], ["Ga", 0.0416, 0.3002, 0.9467], ["B", 0.927, 0.4694, 0.4869], ["B", 0.9574, 0.3222, 0.6705], ["B", 0.7717, 0.4909, 0.9109], ["O", 0.1373, 0.5954, 0.5271], ["B", 0.8778, 0.8777, 0.7743], ["O", 0.3224, 0.7811, 0.8201], ["O", 0.1683, 0.3945, 0.9486], ["Ga", 0.2126, 0.9778, 0.7325], ["O", 0.736, 0.5869, 0.8879], ["Ga", 0.4916, 0.7506, 0.5745], ["B", 0.9775, 0.113, 0.5635], ["O", 0.0056, 0.6661, 0.5727], ["O", 0.6579, 0.2944, 0.7231], ["B", 0.8106, 0.0348, 0.5216], ["O", 0.9527, 0.7943, 0.7601], ["O", 0.1938, 0.6552, 0.783], ["O", 0.5341, 0.109, 0.5751], ["O", 0.5294, 0.5157, 0.675], ["O", 0.6741, 0.3037, 0.5398], ["N", 0.5051, 0.2642, 0.8486], ["O", 0.3833, 0.877, 0.9857], ["O", 0.2781, 0.5674, 0.8955], ["Ga", 0.0734, 0.5126, 0.6357], ["O", 0.1425, 0.1273, 0.4379], ["Ga", 0.5236, 0.3493, 0.6993], ["B", 0.9724, 0.3274, 0.5789], ["Ga", 0.2059, 0.982, 0.5476], ["O", 0.0026, 0.5338, 0.7257], ["B", 0.2752, 0.3316, 0.9493], ["Ga", 0.7216, 0.3784, 0.6411], ["O", 0.2585, 0.168, 0.849], ["O", 0.3033, 0.7545, 0.4768], ["O", 0.5705, 0.2362, 0.7829], ["Ga", 0.9521, 0.0725, 0.9493], ["O", 0.4404, 0.4407, 0.7385], ["O", 0.1425, 0.8111, 0.8936], ["B", 0.9433, 0.6067, 0.7002], ["N", 0.701, 0.0664, 0.5035], ["O", 0.5925, 0.6871, 0.7339], ["Ga", 0.6096, 0.9646, 0.6708], ["B", 0.2694, 0.8885, 0.8189], ["N", 0.1869, 0.8168, 0.7137], ["N", 0.8175, 0.9814, 0.9468], ["O", 0.6259, 0.1428, 0.9821], ["O", 0.3491, 0.3668, 0.9793], ["B", 0.5514, 0.1887, 0.8192], ["O", 0.1517, 0.0212, 0.8856], ["O", 0.835, 0.6425, 0.7068], ["O", 0.0324, 0.9843, 0.4665], ["O", 0.7525, 0.5207, 0.9497], ["O", 0.4873, 0.0624, 0.6522], ["O", 0.9959, 0.7867, 0.4961], ["O", 0.7593, 0.8682, 0.7605], ["N", 0.1506, 0.6548, 0.9705], ["Ga", 0.1797, 0.692, 0.5767], ["B", 0.0838, 0.4501, 0.7158], ["O", 0.8716, 0.9332, 0.5122], ["Ga", 0.4255, 0.2372, 0.8956], ["Ga", 0.0492, 0.0776, 0.6819], ["Ga", 0.0899, 0.8007, 0.6663], ["O", 0.3463, 0.0108, 0.5704], ["B", 0.019, 0.5945, 0.5397], ["O", 0.2149, 0.5541, 0.6169], ["B", 0.3352, 0.8653, 0.9504], ["Ga", 0.4615, 0.5915, 0.7202], ["O", 0.8695, 0.3461, 0.5577], ["O", 0.6407, 0.562, 0.5241], ["O", 0.9052, 0.9678, 0.7989], ["B", 0.3073, 0.7744, 0.7073], ["Ga", 0.0459, 0.0399, 0.7907], ["O", 0.6456, 0.723, 0.8194], ["Ga", 0.5386, 0.7439, 0.7825], ["O", 0.9433, 0.2212, 0.9119], ["O", 0.4935, 0.0797, 0.9046], ["Ga", 0.469, 0.7932, 0.4693], ["O", 0.2068, 0.0589, 0.501], ["O", 0.8776, 0.8798, 0.4419], ["O", 0.5078, 0.6599, 0.6247], ["O", 0.8259, 0.392, 0.898], ["O", 0.3327, 0.6635, 0.6904], ["B", 0.3888, 0.5496, 0.8837], ["O", 0.531, 0.7363, 0.5212], ["O", 0.8361, 0.7582, 0.9498], ["N", 0.5824, 0.3732, 0.4622], ["O", 0.9641, 0.2047, 0.6693], ["O", 0.5878, 0.4597, 0.8298], ["B", 0.4614, 0.0014, 0.578], ["O", 0.9201, 0.3414, 0.9831], ["N", 0.5766, 0.6525, 0.4577], ["O", 0.4162, 0.4379, 0.8706], ["O", 0.7425, 0.254, 0.6031], ["O", 0.1984, 0.7796, 0.6281], ["O", 0.0968, 0.183, 0.8059], ["O", 0.3439, 0.6951, 0.578], ["Ga", 0.366, 0.1104, 0.6845], ["B", 0.8795, 0.8689, 0.9511], ["Ga", 0.615, 0.6029, 0.8504], ["O", 0.7434, 0.1969, 0.8965], ["O", 0.2383, 0.9376, 0.9416], ["O", 0.5753, 0.0649, 0.8241], ["O", 0.3202, 0.9686, 0.8475], ["B", 0.833, 0.2699, 0.902], ["O", 0.3624, 0.7842, 0.9216], ["B", 0.9418, 0.8889, 0.4787], ["Ga", 0.6244, 0.1559, 0.9284], ["Ga", 0.4998, 0.9745, 0.8635], ["O", 0.4083, 0.8966, 0.432], ["O", 0.862, 0.8572, 0.5902], ["Ga", 0.1098, 0.7813, 0.7661], ["O", 0.929, 0.54, 0.5208], ["O", 0.0467, 0.015, 0.5646], ["O", 0.1518, 0.8293, 0.5463], ["O", 0.983, 0.9317, 0.6637], ["O", 0.2901, 0.264, 0.7891], ["Ga", 0.6102, 0.1572, 0.6225], ["O", 0.0655, 0.0499, 0.7357], ["B", 0.5727, 0.5645, 0.64], ["O", 0.1289, 0.6569, 0.4366], ["O", 0.3775, 0.2626, 0.7003], ["Ga", 0.7323, 0.7554, 0.7179], ["O", 0.5665, 0.9755, 0.722], ["O", 0.3755, 0.358, 0.4515], ["Ga", 0.2072, 0.6854, 0.9211], ["Ga", 0.31, 0.3439, 0.744], ["O", 0.407, 0.8337, 0.717], ["O", 0.824, 0.4143, 0.4764], ["O", 0.5299, 0.2906, 0.9367], ["O", 0.0653, 0.393, 0.6778], ["Ga", 0.6853, 0.4255, 0.5017], ["B", 0.4545, 0.9351, 0.7382], ["B", 0.6567, 0.22, 0.7541], ["N", 0.5546, 0.7221, 0.9478], ["O", 0.0215, 0.4169, 0.5977], ["B", 0.2121, 0.2093, 0.8121], ["O", 0.1754, 0.4243, 0.7373], ["O", 0.404, 0.6501, 0.7752], ["N", 0.0724, 0.152, 0.9763], ["O", 0.0211, 0.2159, 0.5787], ["B", 0.4875, 0.7531, 0.9106], ["O", 0.6128, 0.0782, 0.4386], ["O", 0.6693, 0.5205, 0.6226], ["O", 0.5236, 0.9024, 0.5878]]}, "structure_after_r2scan": {"lattice_angstrom": [[11.355, 0.0, 0.0], [0.0, 11.355, 0.0], [0.0, 0.0, 33.947]], "sites_fractional": [["Ga", 0.9973, 0.9988, 0.411], ["In", 0.2573, 0.2567, 0.4192], ["Ga", 0.0221, 0.5265, 0.4128], ["In", 0.2599, 0.7671, 0.4124], ["Ga", 0.5022, 0.981, 0.4093], ["In", 0.6989, 0.2368, 0.4244], ["Ga", 0.513, 0.486, 0.4306], ["In", 0.7455, 0.7801, 0.4243], ["P", 0.1189, 0.3771, 0.3769], ["P", 0.3909, 0.129, 0.3768], ["P", 0.1162, 0.881, 0.3717], ["P", 0.3948, 0.6221, 0.379], ["P", 0.6095, 0.377, 0.3748], ["P", 0.8765, 0.1423, 0.3823], ["P", 0.6208, 0.8651, 0.3698], ["P", 0.8744, 0.6353, 0.3805], ["Ga", 0.9995, 0.2531, 0.3358], ["In", 0.2558, 0.0076, 0.3332], ["Ga", 0.9968, 0.749, 0.3345], ["In", 0.2561, 0.5055, 0.3357], ["Ga", 0.5009, 0.2518, 0.3332], ["In", 0.7566, 0.0076, 0.3351], ["Ga", 0.4968, 0.7418, 0.3333], ["In", 0.7512, 0.5023, 0.3357], ["P", 0.1144, 0.125, 0.2927], ["P", 0.3856, 0.375, 0.2927], ["P", 0.1144, 0.625, 0.2927], ["P", 0.3856, 0.875, 0.2927], ["P", 0.6144, 0.125, 0.2927], ["P", 0.8856, 0.375, 0.2927], ["P", 0.6144, 0.625, 0.2927], ["P", 0.8856, 0.875, 0.2927], ["Ga", 0.0, 0.0, 0.2509], ["In", 0.25, 0.25, 0.2509], ["Ga", 0.0, 0.5, 0.2509], ["In", 0.25, 0.75, 0.2509], ["Ga", 0.5, 0.0, 0.2509], ["In", 0.75, 0.25, 0.2509], ["Ga", 0.5, 0.5, 0.2509], ["In", 0.75, 0.75, 0.2509], ["P", 0.1144, 0.375, 0.2091], ["P", 0.3856, 0.125, 0.2091], ["P", 0.1144, 0.875, 0.2091], ["P", 0.3856, 0.625, 0.2091], ["P", 0.6144, 0.375, 0.2091], ["P", 0.8856, 0.125, 0.2091], ["P", 0.6144, 0.875, 0.2091], ["P", 0.8856, 0.625, 0.2091], ["Ga", 0.0, 0.25, 0.1672], ["In", 0.25, 0.0, 0.1672], ["Ga", 0.0, 0.75, 0.1672], ["In", 0.25, 0.5, 0.1672], ["Ga", 0.5, 0.25, 0.1672], ["In", 0.75, 0.0, 0.1672], ["Ga", 0.5, 0.75, 0.1672], ["In", 0.75, 0.5, 0.1672], ["P", 0.1144, 0.125, 0.1254], ["P", 0.3856, 0.375, 0.1254], ["P", 0.1144, 0.625, 0.1254], ["P", 0.3856, 0.875, 0.1254], ["P", 0.6144, 0.125, 0.1254], ["P", 0.8856, 0.375, 0.1254], ["P", 0.6144, 0.625, 0.1254], ["P", 0.8856, 0.875, 0.1254], ["Ga", 0.0062, 0.9917, 0.0865], ["In", 0.2597, 0.2444, 0.0836], ["Ga", 0.0013, 0.5024, 0.0852], ["In", 0.2539, 0.7498, 0.0821], ["Ga", 0.4983, 0.9988, 0.0809], ["In", 0.7402, 0.2562, 0.0848], ["Ga", 0.5011, 0.5035, 0.0825], ["In", 0.7559, 0.7437, 0.0817], ["P", 0.1178, 0.3747, 0.0472], ["P", 0.3898, 0.1294, 0.0359], ["P", 0.1218, 0.8842, 0.0416], ["P", 0.3859, 0.6208, 0.0395], ["P", 0.6201, 0.385, 0.0384], ["P", 0.8753, 0.1104, 0.0517], ["P", 0.6154, 0.8674, 0.0402], ["P", 0.9056, 0.6303, 0.0386], ["Ga", 0.9957, 0.2325, 0.0179], ["In", 0.2184, 0.039, 0.9968], ["Ga", 0.0431, 0.747, 0.995], ["In", 0.2309, 0.5058, 0.9996], ["Ga", 0.5061, 0.2654, 0.9943], ["In", 0.7477, 0.0042, 0.0032], ["Ga", 0.4914, 0.7563, 0.9975], ["In", 0.8047, 0.4632, 0.0042], ["O", 0.5462, 0.2705, 0.6536], ["O", 0.337, 0.0032, 0.7317], ["O", 0.0074, 0.4978, 0.4664], ["O", 0.5324, 0.8107, 0.8842], ["Ga", 0.6241, 0.9647, 0.758], ["O", 0.866, 0.1332, 0.5467], ["O", 0.6879, 0.1053, 0.7525], ["O", 0.9861, 0.6079, 0.6716], ["Ga", 0.9464, 0.8469, 0.553], ["B", 0.4753, 0.2949, 0.4715], ["B", 0.5613, 0.6178, 0.5063], ["O", 0.4627, 0.6143, 0.8848], ["Ga", 0.6931, 0.6747, 0.9357], ["O", 0.481, 0.8847, 0.7719], ["B", 0.1343, 0.0627, 0.4716], ["O", 0.8325, 0.3581, 0.6664], ["N", 0.1284, 0.9088, 0.7878], ["Ga", 0.1172, 0.6779, 0.4806], ["O", 0.6534, 0.8699, 0.4696], ["B", 0.7305, 0.2899, 0.5714], ["B", 0.4833, 0.3661, 0.8504], ["O", 0.6794, 0.8012, 0.6613], ["B", 0.6646, 0.988, 0.4712], ["Ga", 0.2929, 0.6167, 0.634], ["O", 0.6813, 0.0192, 0.6426], ["B", 0.1606, 0.049, 0.866], ["B", 0.2738, 0.6889, 0.7943], ["O", 0.4589, 0.1977, 0.4942], ["O", 0.9945, 0.8654, 0.9574], ["Ga", 0.7956, 0.8995, 0.6343], ["O", 0.1829, 0.0298, 0.6732], ["B", 0.1335, 0.8957, 0.9126], ["Ga", 0.5782, 0.1432, 0.5254], ["O", 0.2984, 0.2111, 0.9317], ["Ga", 0.0458, 0.2966, 0.9457], ["B", 0.9119, 0.4816, 0.4895], ["B", 0.9258, 0.2864, 0.669], ["B", 0.7693, 0.4887, 0.9091], ["O", 0.1086, 0.6085, 0.5316], ["B", 0.8427, 0.8455, 0.765], ["O", 0.2873, 0.79, 0.8172], ["O", 0.1795, 0.381, 0.9465], ["Ga", 0.1775, 0.9557, 0.7301], ["O", 0.7212, 0.5797, 0.8865], ["Ga", 0.4624, 0.725, 0.5794], ["B", 0.9718, 0.1534, 0.5673], ["O", 0.9677, 0.6906, 0.5717], ["O", 0.6146, 0.2861, 0.727], ["B", 0.8217, 0.0466, 0.5219], ["O", 0.9201, 0.7602, 0.7545], ["O", 0.168, 0.6447, 0.7842], ["O", 0.5197, 0.0776, 0.574], ["O", 0.484, 0.4882, 0.6779], ["O", 0.6494, 0.2852, 0.5416], ["N", 0.48, 0.2388, 0.8521], ["O", 0.377, 0.8714, 0.9826], ["O", 0.2568, 0.5595, 0.8892], ["Ga", 0.0664, 0.4831, 0.6414], ["O", 0.1371, 0.1318, 0.4386], ["Ga", 0.479, 0.3291, 0.702], ["B", 0.9291, 0.3678, 0.5827], ["Ga", 0.1823, 0.0081, 0.5522], ["O", 0.9525, 0.4855, 0.7266], ["B", 0.2817, 0.3135, 0.952], ["Ga", 0.6867, 0.353, 0.6469], ["O", 0.1624, 0.1606, 0.8541], ["O", 0.2719, 0.7381, 0.477], ["O", 0.5317, 0.2079, 0.785], ["Ga", 0.9651, 0.07, 0.939], ["O", 0.3935, 0.4177, 0.7423], ["O", 0.1184, 0.7943, 0.8946], ["B", 0.9049, 0.5661, 0.701], ["N", 0.7072, 0.057, 0.5048], ["O", 0.5553, 0.6594, 0.7316], ["Ga", 0.5581, 0.9199, 0.657], ["B", 0.2146, 0.8875, 0.8184], ["N", 0.1514, 0.7946, 0.7119], ["N", 0.8231, 0.986, 0.9444], ["O", 0.6447, 0.1461, 0.9874], ["O", 0.3541, 0.3585, 0.9806], ["B", 0.5241, 0.1617, 0.8224], ["O", 0.0879, 0.0053, 0.8973], ["O", 0.7949, 0.6032, 0.7029], ["O", 0.0603, 0.9652, 0.4635], ["O", 0.7553, 0.5184, 0.9481], ["O", 0.4444, 0.0468, 0.6464], ["O", 0.9864, 0.7793, 0.4911], ["O", 0.7283, 0.8366, 0.7478], ["N", 0.1446, 0.6437, 0.9698], ["Ga", 0.155, 0.7193, 0.5735], ["B", 0.0416, 0.4087, 0.7179], ["O", 0.8993, 0.9542, 0.5112], ["Ga", 0.4346, 0.2096, 0.9035], ["Ga", 0.0202, 0.0468, 0.6749], ["Ga", 0.0496, 0.765, 0.6677], ["O", 0.3308, 0.977, 0.57], ["B", 0.988, 0.6089, 0.5429], ["O", 0.2188, 0.4785, 0.6315], ["B", 0.3223, 0.8505, 0.9489], ["Ga", 0.4168, 0.5677, 0.7241], ["O", 0.8159, 0.3717, 0.5677], ["O", 0.6195, 0.5394, 0.5283], ["O", 0.8601, 0.9405, 0.7884], ["B", 0.269, 0.7464, 0.7069], ["Ga", 0.9978, 0.0216, 0.7831], ["O", 0.6261, 0.6959, 0.8162], ["Ga", 0.5168, 0.7261, 0.781], ["O", 0.9491, 0.2251, 0.9082], ["O", 0.5195, 0.0609, 0.9129], ["Ga", 0.4359, 0.7556, 0.4726], ["O", 0.1915, 0.0814, 0.5051], ["O", 0.8855, 0.8984, 0.44], ["O", 0.4699, 0.6291, 0.627], ["O", 0.8295, 0.3945, 0.8955], ["O", 0.2919, 0.6339, 0.6924], ["B", 0.3696, 0.532, 0.8833], ["O", 0.5051, 0.7155, 0.5264], ["O", 0.8179, 0.7629, 0.9483], ["N", 0.5886, 0.3506, 0.4635], ["O", 0.9302, 0.1704, 0.6619], ["O", 0.565, 0.4335, 0.8325], ["B", 0.4416, 0.9796, 0.5822], ["O", 0.9227, 0.3382, 0.9809], ["N", 0.5385, 0.6231, 0.464], ["O", 0.3959, 0.4169, 0.8744], ["O", 0.7095, 0.2342, 0.606], ["O", 0.154, 0.7231, 0.6291], ["O", 0.0405, 0.1663, 0.7985], ["O", 0.3099, 0.676, 0.5801], ["Ga", 0.3316, 0.09, 0.6823], ["B", 0.8744, 0.8676, 0.9486], ["Ga", 0.5964, 0.5804, 0.8499], ["O", 0.7462, 0.201, 0.8965], ["O", 0.221, 0.9191, 0.9417], ["O", 0.5552, 0.0426, 0.8276], ["O", 0.234, 0.9656, 0.8492], ["B", 0.8377, 0.2735, 0.9002], ["O", 0.3496, 0.7684, 0.9205], ["B", 0.9555, 0.8919, 0.4759], ["Ga", 0.647, 0.1509, 0.934], ["Ga", 0.5318, 0.9599, 0.872], ["O", 0.4086, 0.8818, 0.439], ["O", 0.8252, 0.892, 0.5834], ["Ga", 0.0758, 0.7605, 0.7648], ["O", 0.904, 0.5455, 0.5244], ["O", 0.051, 0.0702, 0.5765], ["O", 0.1125, 0.8621, 0.5539], ["O", 0.9484, 0.8975, 0.6601], ["O", 0.2436, 0.2343, 0.7942], ["Ga", 0.5797, 0.1372, 0.6243], ["O", 0.0296, 0.0292, 0.7289], ["B", 0.5337, 0.5349, 0.6439], ["O", 0.1262, 0.6428, 0.4277], ["O", 0.3391, 0.2362, 0.7039], ["Ga", 0.6905, 0.7179, 0.7085], ["O", 0.5295, 0.9394, 0.7101], ["O", 0.385, 0.3536, 0.451], ["Ga", 0.1924, 0.6707, 0.9193], ["Ga", 0.2692, 0.3136, 0.7489], ["O", 0.3699, 0.803, 0.7164], ["O", 0.8221, 0.4086, 0.4796], ["O", 0.5383, 0.279, 0.9397], ["O", 0.0339, 0.3513, 0.6792], ["Ga", 0.6803, 0.41, 0.5048], ["B", 0.4238, 0.9072, 0.7322], ["B", 0.6134, 0.2011, 0.7549], ["N", 0.5409, 0.7035, 0.948], ["O", 0.9731, 0.4648, 0.5995], ["B", 0.1493, 0.1908, 0.8134], ["O", 0.1323, 0.39, 0.7405], ["O", 0.3765, 0.64, 0.7792], ["N", 0.0716, 0.1473, 0.9742], ["O", 0.9936, 0.2664, 0.5802], ["B", 0.4738, 0.7311, 0.9112], ["O", 0.6205, 0.0598, 0.4401], ["O", 0.6338, 0.4942, 0.6284], ["O", 0.4962, 0.8764, 0.5993]]}, "definitions": "The barrier for holes is the channel's valence edge less the insulator's, and that for electrons is the insulator's conduction edge less the channel's. By our own rule, the glass's valence edge passes over one filled level for every 20 anions, which in oxides usually puts it 0.2 to 0.7 eV under the highest, and with nitrogen can put it further. Its conduction edge passes over up to as many empty levels that are spread over fewer than ten atoms.", "run_times": ["r²SCAN and HSE06 on the channel's crystal in our DFT code (8 atoms): 85 s on 16 vCPUs (Intel Xeon).", "melt, quench and vibrations of the glass with PET-MAD, 6 runs (131 atoms): 3,171 to 3,318 s each on 4 vCPUs (AMD EPYC).", "r²SCAN relaxation of the glass in our DFT code, 6 runs (131 atoms): 313 to 1,326 s each on 16 vCPUs (Intel Xeon).", "levels of the glass in our DFT code, once with HSE06 and twice with dielectric-dependent PBE0, 6 runs (131 atoms): 345 to 1,066 s each on 16 vCPUs (AMD EPYC, Intel Xeon).", "melt and quench of the insulator on the channel with PET-MAD, 10 runs (265 atoms): 756 to 1,950 s each on 16 vCPUs (AMD EPYC, Intel Xeon).", "r²SCAN relaxation of the stack in our DFT code, 10 runs (265 atoms): 202 to 1,606 s each on 16 vCPUs (AMD EPYC, Intel Xeon)."]}